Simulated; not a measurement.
{"material": "Fe(110) on VB(101) (CrB structure)", "family": "metal films on borides", "design": {"metal": "Fe(110)", "substrate": "VB(101)"}, "interface": "Fe(110) on VB(101) (CrB structure)", "metal_structure": "bcc", "model": "A clean film on a clean face, at 0 K. It is strained to a common cell with at least six of its atoms to a layer, and never to a smaller one or a multiple of that, even where the two lattices match, so it usually meets the face at many different sites. The work of adhesion is the work to part them, or twice the metal's surface energy if that is less. The contact angle follows from it by the Young–Dupré equation.", "method": "r²SCAN+rVV10 with PAW at 450 eV, in the DFT code. The learned potential PET-MAD searched for the face's reconstruction and the film's placing, and DFT relaxed the lowest that it found, with the ceramic's lower half held and the film's outer layers rigid. There is no dipole correction. Each material's crystal and surface energy, and an insulator's band edges, were calculated once beforehand, and aren't among this design's timed runs.", "check_against_measurements": {"summary": "The work of adhesion was compared with published wetting, mostly read at second hand (Samsonov 1973, Passerone 2006 and 2007, and others). Nearly all is of liquid drops, whose works were divided by 0.78, the median ratio of the liquids' measured tensions to the calculated surface energies. On 18 pairs, changes were 1.21 J/m² off, against 1.36 for predicting none. All 18 were calculated to wet fully, though 13 were measured at over 90°, perhaps on oxidised faces. Each value is then twice the metal's surface energy, whatever the substrate. With one disputed pair, Cu on TiB₂, the method is no better than predicting no change. The height is unchecked. Those pairs are all on TiB₂, ZrB₂ and HfB₂, so the other borides are unchecked, as are films of Sb, Bi and compounds.", "properties": {"work of adhesion": {"bar": "missed, with an error in a change of 1.21 J/m² where at most 0.45 was allowed, and 55% of signs right where 80% were needed", "least_change_taken_as_resolved": "1.3 J/m²"}}}, "warnings": ["PET-MAD has no spin and distorts iron films, so this placing is little better than random. A defect left in the film can lower the work by about 0.25 J/m².", "The pair was screened for reactions by a potential with no spin, which can miss this metal's."], "caution": "Some of these results are doubtful; see the notes after them.", "work_of_adhesion_J_per_m2": 4.62, "work_to_part_J_per_m2": 4.62, "work_to_part_before_sides_relax_J_per_m2": 5.8, "work_to_part_by_PET_MAD_J_per_m2": 5.49, "given_back_as_sides_relax_J_per_m2": {"film": 1.04, "ceramic": 0.14}, "contact_angle_degrees": 51, "metal_surface_energy_J_per_m2": 2.84, "ceramic_surface_energy_mean_of_both_faces_J_per_m2": 3.91, "first_layer_above_highest_ceramic_atom_angstrom": 1.54, "first_layer_to_nearest_ceramic_atom": {"Fe–V": {"least_angstrom": 2.43, "mean_angstrom": 2.52, "film_atoms": 12, "film_atoms_near_the_least": 12, "near_means_within_angstrom": 0.35}, "Fe–B": {"least_angstrom": 2.1, "mean_angstrom": 2.2, "film_atoms": 12, "film_atoms_near_the_least": 12, "near_means_within_angstrom": 0.35}}, "in_the_top_angstrom_of_a_cell_of_the_bare_face": "4 B and 2 V", "area_angstrom2": 67.6, "film_principal_strains": [-0.01, -0.0125], "angle_as_laid_between_film_shortest_in_plane_bond_and_face_shortest_repeat_degrees": 54.8, "k_mesh": [3, 3, 1], "crystals": ["VB is indexed in Cmcm, with a = 3.025 Å, b = 7.993 Å, c = 2.954 Å, as DFT relaxed it. It started from the Crystallography Open Database's entry 2107291, which PET-MAD relaxed first."], "structure_relaxed_by_PET_MAD": {"cell_angstrom": [[0.0, 7.993, 0.0], [-8.457, 0.0, 0.0], [0.0, 0.0, 25.631]], "elements": ["V", "V", "V", "V", "B", "B", "B", "B", "V", "V", "V", "V", "B", "B", "B", "B", "V", "V", "V", "V", "B", "B", "B", "B", "V", "V", "V", "V", "B", "B", "B", "B", "V", "V", "B", "B", "V", "V", "B", "B", "V", "V", "V", "V", "B", "B", "B", "B", "V", "V", "V", "V", "B", "B", "B", "B", "V", "V", "V", "V", "B", "B", "B", "B", "Fe", "Fe", "Fe", "Fe", "Fe", "Fe", "Fe", "Fe", "Fe", "Fe", "Fe", "Fe", "Fe", "Fe", "Fe", "Fe", "Fe", "Fe", "Fe", "Fe", "Fe", "Fe", "Fe", "Fe", "Fe", "Fe", "Fe", "Fe", "Fe", "Fe", "Fe", "Fe", "Fe", "Fe", "Fe", "Fe", "Fe", "Fe", "Fe", "Fe", "Fe", "Fe", "Fe", "Fe", "Fe", "Fe", "Fe", "Fe"], "positions_angstrom": [[-3.676, 5.207, 5.536], [-7.904, 5.207, 5.536], [-1.561, 6.782, 5.536], [-5.79, 6.782, 5.536], [-3.634, 7.44, 5.5], [-7.862, 7.44, 5.5], [-1.52, 4.549, 5.5], [-5.748, 4.549, 5.5], [-2.591, 1.156, 6.544], [-6.819, 1.156, 6.544], [-0.477, 2.84, 6.545], [-4.705, 2.84, 6.545], [-2.584, 3.463, 6.384], [-6.813, 3.463, 6.384], [-0.47, 0.533, 6.384], [-4.698, 0.533, 6.384], [-1.497, 5.187, 7.592], [-5.725, 5.187, 7.592], [-3.611, 6.803, 7.592], [-7.839, 6.803, 7.592], [-1.49, 7.508, 7.57], [-5.718, 7.508, 7.57], [-3.604, 4.482, 7.57], [-7.833, 4.482, 7.57], [-0.416, 1.181, 8.627], [-4.645, 1.181, 8.627], [-2.53, 2.816, 8.627], [-6.759, 2.816, 8.627], [-0.416, 3.495, 8.627], [-4.645, 3.495, 8.627], [-2.53, 0.502, 8.627], [-6.759, 0.502, 8.627], [-3.564, 5.182, 9.692], [-7.787, 5.173, 9.726], [-3.559, 7.486, 9.689], [-7.782, 7.486, 9.701], [-1.442, 6.806, 9.699], [-5.677, 6.808, 9.702], [-1.44, 4.509, 9.702], [-5.681, 4.496, 9.707], [-2.47, 1.178, 10.731], [-6.704, 1.178, 10.778], [-0.358, 2.828, 10.769], [-4.594, 2.817, 10.756], [-2.472, 3.503, 10.724], [-6.708, 3.487, 10.786], [-0.351, 0.498, 10.74], [-4.59, 0.5, 10.731], [-1.415, 5.18, 11.875], [-5.654, 5.16, 11.85], [-3.534, 6.811, 11.82], [-7.744, 6.818, 11.865], [-1.4, 7.476, 11.77], [-5.63, 7.502, 11.788], [-3.521, 4.499, 11.765], [-7.75, 4.501, 11.85], [-0.311, 1.146, 12.833], [-4.502, 1.183, 12.808], [-2.398, 2.827, 12.79], [-6.652, 2.837, 12.968], [-0.323, 3.535, 12.914], [-4.524, 3.488, 12.844], [-2.43, 0.454, 12.793], [-6.585, 0.539, 12.919], [-5.706, 6.753, 13.686], [-5.632, 12.422, 14.401], [-7.748, 7.629, 14.317], [-9.903, 6.844, 13.748], [-7.841, 13.188, 13.864], [-8.835, 10.634, 14.674], [-10.666, 9.201, 14.58], [-12.125, 7.462, 14.352], [-10.139, 12.574, 14.596], [-12.281, 10.882, 14.662], [-5.615, 8.974, 14.92], [-3.62, 13.192, 13.661], [-4.992, 6.825, 16.173], [-5.143, 10.815, 16.386], [-7.133, 8.108, 16.37], [-8.697, 6.383, 15.964], [-6.477, 12.938, 16.312], [-7.25, 10.356, 16.152], [-9.328, 8.743, 16.282], [-10.891, 6.765, 16.202], [-8.723, 12.212, 16.318], [-10.658, 10.815, 16.26], [-12.153, 8.827, 16.284], [-12.25, 12.743, 16.164], [-6.514, 7.37, 18.112], [-6.514, 11.366, 18.112], [-7.924, 9.368, 18.112], [-9.333, 7.37, 18.112], [-7.924, 13.365, 18.112], [-9.333, 11.366, 18.112], [-10.743, 9.368, 18.112], [-12.152, 7.37, 18.112], [-10.743, 13.365, 18.112], [-12.152, 11.366, 18.112], [-5.105, 9.368, 18.112], [-5.105, 13.365, 18.112], [-5.105, 7.37, 20.131], [-5.105, 11.366, 20.131], [-6.514, 9.368, 20.131], [-7.924, 7.37, 20.131], [-6.514, 13.365, 20.131], [-7.924, 11.366, 20.131], [-9.333, 9.368, 20.131], [-10.743, 7.37, 20.131], [-9.333, 13.365, 20.131], [-10.743, 11.366, 20.131], [-12.152, 9.368, 20.131], [-12.152, 13.365, 20.131]]}, "structure_relaxed_by_DFT": {"cell_angstrom": [[0.0, 7.993, 0.0], [-8.457, 0.0, 0.0], [0.0, 0.0, 25.631]], "elements": ["V", "V", "V", "V", "B", "B", "B", "B", "V", "V", "V", "V", "B", "B", "B", "B", "V", "V", "V", "V", "B", "B", "B", "B", "V", "V", "V", "V", "B", "B", "B", "B", "V", "V", "B", "B", "V", "V", "B", "B", "V", "V", "V", "V", "B", "B", "B", "B", "V", "V", "V", "V", "B", "B", "B", "B", "V", "V", "V", "V", "B", "B", "B", "B", "Fe", "Fe", "Fe", "Fe", "Fe", "Fe", "Fe", "Fe", "Fe", "Fe", "Fe", "Fe", "Fe", "Fe", "Fe", "Fe", "Fe", "Fe", "Fe", "Fe", "Fe", "Fe", "Fe", "Fe", "Fe", "Fe", "Fe", "Fe", "Fe", "Fe", "Fe", "Fe", "Fe", "Fe", "Fe", "Fe", "Fe", "Fe", "Fe", "Fe", "Fe", "Fe", "Fe", "Fe", "Fe", "Fe", "Fe", "Fe"], "positions_angstrom": [[-3.676, 5.207, 5.536], [-7.904, 5.207, 5.536], [-1.561, 6.782, 5.536], [-5.79, 6.782, 5.536], [-3.634, 7.44, 5.5], [-7.862, 7.44, 5.5], [-1.52, 4.549, 5.5], [-5.748, 4.549, 5.5], [-2.591, 1.156, 6.544], [-6.819, 1.156, 6.544], [-0.477, 2.84, 6.545], [-4.705, 2.84, 6.545], [-2.584, 3.463, 6.384], [-6.813, 3.463, 6.384], [-0.47, 0.533, 6.384], [-4.698, 0.533, 6.384], [-1.497, 5.187, 7.592], [-5.725, 5.187, 7.592], [-3.611, 6.803, 7.592], [-7.839, 6.803, 7.592], [-1.49, 7.508, 7.57], [-5.718, 7.508, 7.57], [-3.604, 4.482, 7.57], [-7.833, 4.482, 7.57], [-0.416, 1.181, 8.627], [-4.645, 1.181, 8.627], [-2.53, 2.816, 8.627], [-6.759, 2.816, 8.627], [-0.416, 3.495, 8.627], [-4.645, 3.495, 8.627], [-2.53, 0.502, 8.627], [-6.759, 0.502, 8.627], [-3.566, 5.179, 9.701], [-7.793, 5.183, 9.701], [-3.561, 7.488, 9.701], [-7.784, 7.487, 9.699], [-1.451, 6.808, 9.693], [-5.678, 6.812, 9.705], [-1.446, 4.504, 9.698], [-5.673, 4.506, 9.705], [-2.48, 1.176, 10.736], [-6.704, 1.177, 10.745], [-0.361, 2.828, 10.739], [-4.593, 2.824, 10.751], [-2.482, 3.512, 10.726], [-6.712, 3.518, 10.731], [-0.366, 0.487, 10.719], [-4.598, 0.487, 10.732], [-1.407, 5.165, 11.819], [-5.632, 5.162, 11.84], [-3.521, 6.828, 11.826], [-7.743, 6.835, 11.83], [-1.397, 7.479, 11.797], [-5.63, 7.478, 11.846], [-3.51, 4.51, 11.833], [-7.744, 4.533, 11.843], [-0.292, 1.199, 12.752], [-4.516, 1.183, 12.778], [-2.388, 2.794, 12.764], [-6.646, 2.828, 12.768], [-0.301, 3.514, 12.874], [-4.499, 3.478, 12.891], [-2.403, 0.491, 12.855], [-6.631, 0.525, 12.886], [-5.756, 6.768, 13.959], [-5.612, 12.143, 14.592], [-7.838, 7.92, 14.628], [-9.852, 6.765, 13.814], [-7.791, 13.205, 13.991], [-8.308, 10.694, 14.756], [-10.215, 9.122, 14.798], [-12.091, 7.686, 14.516], [-10.057, 12.2, 14.598], [-12.165, 10.603, 14.79], [-6.033, 9.531, 14.755], [-3.587, 13.25, 13.916], [-4.766, 6.356, 16.455], [-4.87, 10.456, 16.786], [-6.131, 8.282, 16.717], [-7.594, 6.403, 16.522], [-6.299, 12.408, 16.759], [-7.51, 10.296, 16.813], [-9.019, 8.403, 16.747], [-10.468, 6.458, 16.36], [-8.921, 12.42, 16.666], [-10.367, 10.522, 16.71], [-11.858, 8.529, 16.716], [-11.843, 12.419, 16.558], [-6.188, 6.401, 18.729], [-6.188, 10.398, 18.729], [-7.597, 8.399, 18.729], [-9.006, 6.401, 18.729], [-7.597, 12.396, 18.729], [-9.006, 10.398, 18.729], [-10.416, 8.399, 18.729], [-11.825, 6.401, 18.729], [-10.416, 12.396, 18.729], [-11.825, 10.398, 18.729], [-4.778, 8.399, 18.729], [-4.778, 12.396, 18.729], [-4.778, 6.401, 20.747], [-4.778, 10.398, 20.747], [-6.188, 8.399, 20.747], [-7.597, 6.401, 20.747], [-6.188, 12.396, 20.747], [-7.597, 10.398, 20.747], [-9.006, 8.399, 20.747], [-10.416, 6.401, 20.747], [-9.006, 12.396, 20.747], [-10.416, 10.398, 20.747], [-11.825, 8.399, 20.747], [-11.825, 12.396, 20.747]]}, "notes_on_the_results": {"warnings": ["The first layer's atoms have moved sideways against one another by 0.9 Å in rms, so that layer has turned or rearranged under the rest of the film, and the results are for that structure. In PET-MAD this placing takes 5.49 J/m² to part, against a median of 5.48 for all 16."]}, "run_times": ["search of a film's placings with PET-MAD (112 atoms): 231 s on 16 vCPUs (AMD EPYC).", "r²SCAN+rVV10 relaxation of a slab (112 atoms): 2,545 s on 60 vCPUs (AMD EPYC).", "r²SCAN+rVV10 relaxation of a slab, 6 runs (48 to 64 atoms): 57 to 4,012 s each on 16 vCPUs (AMD EPYC, Intel Xeon)."]}